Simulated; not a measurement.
{"formula": "Sr2InNbO6", "space_group": "P2_1/c", "property": "relaxed structure and ground state", "method": {"name": "r²SCAN0", "program": "dft", "in_general": "The crystal is relaxed with density functional theory in a plane-wave PAW code, using r²SCAN0, a hybrid of r²SCAN with a quarter of exact exchange, with spin. DFT starts from a learned potential's guess (PET-MAD or PET-OMat) where that lies near the starting structure, and from the starting structure too where the guess goes far. A few collinear magnetic orders are tried wherever a moment survives, and the relaxation keeps the starting symmetry unless such an order lowers it. All this is at 0 K, for perfectly ordered crystals, without zero-point energy, spin–orbit coupling, a Hubbard U or long-range dispersion forces. Here r²SCAN relaxes each crystal first and searches its magnetic orders. r²SCAN0 then relaxes it again on a coarser k-mesh, and its energy is corrected to the usual mesh by the change that r²SCAN shows between the two. In HSE06, where we tested it, that leaves an error of about 2 meV per atom in an insulator, and up to 20 in a metal. Where both functionals give a crystal no moments and a gap of over 0.15 eV, and r²SCAN shows that the coarser mesh displaces its structure, that is corrected in the same way."}, "values": {"volume_Å3_per_atom": 13.18, "density_g_per_cm3": 6.04, "formation_energy_eV_per_atom": -2.922, "band_gap_eV": 6.57, "least_direct_gap_eV": 6.67, "magnetic_order": "none"}, "structure": {"cell": {"a": 5.703, "b": 5.728, "c": 9.886, "beta": 125.31}, "sites": [["Sr", "4e", 0.2444, 0.0277, 0.7497], ["In", "2a", 0, 0, 0], ["Nb", "2d", 0.5, 0, 0.5], ["O", "4e", 0.194, 0.2076, 0.4659], ["O", "4e", 0.2578, 0.7274, 0.4639], ["O", "4e", 0.3275, 0.0149, 0.2605]], "relaxed_in": "r²SCAN0", "starting_structure": "a measured one from the Crystallography Open Database", "before_relaxation": {"space_group": "P2_1/c", "cell": {"a": 5.735, "b": 5.742, "c": 9.933, "beta": 125.26}, "sites": [["Sr", "4e", 0.2468, 0.0214, 0.7514], ["In", "2a", 0, 0, 0], ["Nb", "2d", 0.5, 0, 0.5], ["O", "4e", 0.1906, 0.2121, 0.4663], ["O", "4e", 0.2542, 0.7243, 0.4663], ["O", "4e", 0.328, 0.0134, 0.2606]]}}, "measured": ["Measured at an unlisted temperature: a = 5.735 Å, b = 5.742 Å, c = 9.933 Å and β = 125.26° (Journal of Solid State Chemistry 179, 551, 2006; COD 1528928). The relaxed volume is 1.3% smaller. In the measured cell, the relaxed fractional coordinates put every atom within 0.05 Å of its measured place."], "notes_on_the_results": {"notes": ["Relaxed Sr₂InNbO₆: space group P2_1/c, 20 atoms in the primitive cell, 13.18 Å³ per atom, 6.04 g/cm³", "Neighbours: Sr has 10 O at 2.51 to 3.21 Å [2 more O at 3.33 to 3.35 Å]. In has 6 O at 2.14 Å [InO₆ octahedron]. Nb has 6 O (4 at 1.97 and 2 at 1.98 Å) [NbO₆ octahedron]. O1 has 1 Nb at 1.97 Å, 1 In at 2.14 Å (Nb–O–In 159°) and 3 Sr (1 at 2.54, 1 at 2.77 and 1 at 2.84 Å). O2 has 1 Nb at 1.98 Å, 1 In at 2.14 Å (Nb–O–In 158°) and 3 Sr (1 at 2.54, 1 at 2.76 and 1 at 2.84 Å). O3 has 1 Nb at 1.97 Å, 1 In at 2.14 Å (Nb–O–In 158°) and 4 Sr (2 at 2.51 to 2.65 and 2 at 3.14 to 3.21 Å). The shortest Sr–In distance is 3.37 Å, Sr–Nb 3.38 Å and Sr–Sr 4.00 Å.", "Formation energy: −2.922 eV per atom, from fcc Sr (space group Fm-3m, ferromagnetic in the lowest state that our search found in r²SCAN0, unlike the real metal), tetragonal In (space group I4/mmm), bcc Nb (space group Im-3m) and O₂ molecules.", "Magnetism: no moments.", "r²SCAN had relaxed the crystal to 13.43 Å³ per atom.", "Band gap (r²SCAN0): 6.57 eV, indirect, from a point near k = (0.29, 0.27, −0.33) to Γ. The least direct gap is 6.67 eV, at the zone-boundary point k = (0.5, 0, −1). On this structure r²SCAN's gap is 4.38 eV, and its least direct gap is 4.50 eV. Here k is in the reciprocal axes of the conventional cell."]}, "run_times": {"this_calculation": ["r²SCAN single point, 2 runs (20 atoms): 5 s (12 k-points) and 13 s (36 k-points, spin-polarised) on 4 vCPUs (AMD EPYC).", "r²SCAN single point, 2 runs (20 atoms, 150 k-points): 7 to 30 s each on 16 vCPUs.", "r²SCAN relaxation (20 atoms, 36 k-points, 4 steps): 9 s on 16 vCPUs (Intel Xeon).", "r²SCAN0 relaxation (20 atoms, 12 k-points, 5 steps): 33 s on 16 vCPUs (Intel Xeon).", "r²SCAN single point with band energies, 2 runs (20 atoms, 36 k-points): 7 s (bands at 97 k-points) and 8 s (bands at 52 k-points) on 16 vCPUs (AMD EPYC).", "r²SCAN single point with band energies (20 atoms, 36 k-points, bands at 30 k-points): 11 s on 4 vCPUs (AMD EPYC).", "r²SCAN0 single point with band energies (20 atoms, 24 k-points, bands at 5 k-points): 21 s on 16 vCPUs (AMD EPYC).", "Together these used 33 vCPU-minutes."]}}